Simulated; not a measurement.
{"formula": "Y8Sn3Te4S", "space_group": "R-3m", "property": "relaxed structure and formation energy", "method": {"name": "r²SCAN+rVV10", "program": "dft"}, "notes": ["A learned potential took the relaxation's first steps, and DFT finished it. No distortion of lower symmetry was looked for, except any that an order of spins or orbitals brings, so the crystal may be unstable against one.", "The values with spin–orbit coupling rest on a further run, with no atom moved. All the others leave it out.", "The hull is built from a list of measured and predicted phases of these elements, in the same method. Most of those were relaxed by a learned potential and then loosely by DFT, which in a few left the potential's cell as it was.", "In our tests the cohesive energies of 22 transition metals missed by 0.4 eV per atom on average, and a compound carries its elements' errors in proportion.", "The states at the Fermi level are averaged over about 0.1 eV.", "A label such as Y1 counts that element's sites, in the structure's order.", "Our list of phases has no other structure of this formula, so none was compared."], "structure": {"cell": {"a": 8.618, "c": 21.345}, "sites": [["Y", "6c", 0, 0, 0.2458], ["Y", "18h", 0.1695, 0.8305, 0.0903], ["Sn", "9d", 0.5, 0, 0.5], ["Te", "3a", 0, 0, 0], ["Te", "9e", 0.5, 0, 0], ["S", "3b", 0, 0, 0.5]], "relaxed_in": "r²SCAN+rVV10", "before_relaxation": {"source": "a guess, made by putting other elements into a known structure and scaling its cell", "space_group": "R-3m", "cell": {"a": 8.592, "c": 21.622}, "sites": [["Y", "6c", 0, 0, 0.2404], ["Y", "18h", 0.1652, 0.8348, 0.0939], ["Sn", "9d", 0.5, 0, 0.5], ["Te", "3a", 0, 0, 0], ["Te", "9e", 0.5, 0, 0], ["S", "3b", 0, 0, 0.5]]}}, "values": {"formation_energy_eV_per_atom": -1.449, "energy_above_hull_meV_per_atom": 32, "cohesive_energy_eV_per_atom": 5.09, "band_gap_eV": 0.0, "states_at_fermi_level_per_eV_per_atom": 0.27, "unenhanced_sommerfeld_coefficient_mJ_per_K2_per_mol_of_atoms": 0.63, "density_g_per_cm3": 5.84, "volume_Å3_per_atom": 28.6, "magnetic_order": "none", "formation_energy_with_spin_orbit_eV_per_atom": -1.446, "band_gap_with_spin_orbit_eV": 0.0, "states_at_fermi_level_with_spin_orbit_per_eV_per_atom": 0.27, "dimensions_of_bonding": 3, "is_polar": false, "nearest_neighbours_Å": {"Y–S": 2.94, "Y–Sn": 2.99, "Y–Te": 3.11}, "neighbours": {"Y1": "3 Sn at 3.01 Å and 3 Te at 3.11 Å", "Y2": "1 S at 2.94 Å, 2 Sn at 2.99 Å and 3 Te (2 at 3.13 and 1 at 3.18 Å) [YSTe₃, with angles of 86, 87, 91 and 176°]", "Sn": "6 Y (4 at 2.99 and 2 at 3.01 Å) [octahedron, angles 86 to 94°]", "Te1": "6 Y at 3.18 Å [TeY₆ octahedron]", "Te2": "6 Y (2 at 3.11 and 4 at 3.13 Å) [TeY₆ octahedron, angles 85 to 95°]", "S": "6 Y at 2.94 Å [SY₆ octahedron]"}, "lowest_mixture_of_other_formulas": [{"formula": "Y5SnTe5", "space_group": "C2/m", "share_of_atoms": 0.367, "formation_energy_eV_per_atom": -1.56, "structure_is_from": "Alexandria"}, {"formula": "Y5Sn3S", "space_group": "P6_3/mcm", "share_of_atoms": 0.338, "formation_energy_eV_per_atom": -1.31, "structure_is_by_analogy": true}, {"formula": "Y3SnTe2", "space_group": "C2/c", "share_of_atoms": 0.25, "formation_energy_eV_per_atom": -1.426, "structure_is_from": "Alexandria"}, {"formula": "Y5S6", "space_group": "C2/m", "share_of_atoms": 0.046, "formation_energy_eV_per_atom": -2.397, "structure_is_from": "Alexandria"}], "energy_above_that_mixture_meV_per_atom": 32}, "notes_on_the_results": {"notes": ["Through its 3 Te, Y1 shares edges with 3 Y, and corners with 9 Y (Y–Te–Y 87 to 180°). Through its 3 Te and 1 S, Y2 shares edges with 5 Y, and corners with 10 Y (Y–S/Te–Y 87 to 180°). That count leaves out Sn.", "The formation energy is relative to hcp Y (ferromagnetic in r²SCAN+rVV10, unlike the real metal; the moments lower that metal by about 40 meV per Y atom), grey Sn, trigonal Te and orthorhombic S₈.", "No lower state came from starting with parallel spins."], "on_the_method": {"known_error": "On compounds with a large volume per atom in our tests, it missed measured formation enthalpies by 0.06 eV per atom and volumes by 1.7% on average. Its competing phases and elements may have used any of our builds. Put on one zero, their energies agreed within 0.13 meV per atom in nine of ten, but about one magnetic run in fifty ended in another state."}}, "run_times": {"relaxation_and_ground_state": ["The learned potential PET-MAD, first guess at the structure, which DFT may not use (16 atoms): 12 s on 4 vCPUs (AMD EPYC).", "r²SCAN+rVV10 single point, 2 runs (16 atoms): 22 s (4×4×4 k-mesh, light settings) and 33 s (3×3×3 k-mesh, spin-polarised) on 4 vCPUs (Intel Xeon).", "r²SCAN+rVV10 single point, 3 runs (16 atoms): from 11 s to 19 s (both of those: 4×4×4 k-mesh, spin-polarised, light settings) on 16 vCPUs, summing to 46 s.", "r²SCAN+rVV10 relaxation (16 atoms, 108 k-points, 5 steps): 26 s on 16 vCPUs (Intel Xeon).", "r²SCAN+rVV10 single point with band energies (16 atoms, 5×5×5 k-mesh, bands at 65 k-points): 24 s on 16 vCPUs (AMD EPYC).", "r²SCAN+rVV10 single point with density of states (16 atoms, 50 k-points, 400-point k-mesh for the density of states): 9 s on 16 vCPUs (AMD EPYC).", "r²SCAN+rVV10+SOC single point with density of states (16 atoms, 50 k-points, 400-point k-mesh for the density of states): 34 s on 16 vCPUs (AMD EPYC).", "Together these used 42 vCPU-minutes."]}}